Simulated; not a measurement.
{"formula": "Ba2SrWO6", "space_group": "R-3", "property": "phonon spectrum", "method": {"name": "harmonic phonons by finite displacements in r²SCAN", "program": "Our DFT code for the forces and phonopy 4.13 for the dynamical matrices, with our own scripts for the force constants, their interpolation and the sums", "known_error": "In our tests of r²SCAN, 11 of 136 crystals with a measured structure had an imaginary mode, and in 7 crystals whose lowest mode was at 20i to 73i cm⁻¹, VASP's lay within 9 cm⁻¹ of it. Those tests had phonopy's usual interpolation, and not this one, which hasn't been tested against measurement. It's least sure for the softest sound waves, which it can make too stiff or too soft, above all in layers, chains or molecules."}, "notes": ["The LO–TO splitting is from Born charges and ε∞ found by perturbation theory in our DFT code with r²SCAN.", "The zone's boundary is listed only where a wave doubles the cell.", "A negative frequency is an imaginary one.", "Wavevectors q are in the reciprocal axes of the conventional cell.", "The values leave out spin–orbit coupling.", "The remaining notes are on the crystal's structure and ground state.", "In a wide-gap oxide of Ti, V, Nb, Ta, Mo or W, the gap in r²SCAN is typically 0 to 15% below the measured edge of absorption, by our tests."], "caution": "Some of these results are doubtful; see the notes after them.", "structure": {"cell": {"a": 6.125, "c": 14.634}, "sites": [["Ba", "6c", 0, 0, 0.2525], ["Sr", "3a", 0, 0, 0], ["W", "3b", 0, 0, 0.5], ["O", "18f", 0.0444, 0.4612, 0.2426]], "relaxed_in": "r²SCAN", "starting_structure": "a calculated one from the Materials Project"}, "values": {"has_imaginary_modes": null, "highest_frequency_cm-1": 814, "optical_frequencies_at_gamma_cm-1": [32, 32, 77, 87, 107, 107, 118, 118, 168, 174, 174, 191, 198, 198, 260, 282, 298, 298, 391, 415, 415, 544, 556, 556, 581, 581, 814], "frequencies_at_zone_boundary_cm-1": {"q = (1/2, 0, 1/2)": [41, 53, 60, 64, 68, 80, 88, 98, 118, 121, 140, 171, 178, 185, 192, 204, 219, 254, 297, 312, 382, 405, 408, 443, 551, 560, 576, 587, 701, 808], "q = (0, 1/2, 1)": [48, 55, 65, 70, 72, 88, 90, 94, 108, 121, 136, 165, 171, 185, 205, 210, 219, 258, 315, 334, 378, 400, 410, 442, 543, 551, 577, 586, 677, 809], "q = (0, 0, 3/2)": [62, 62, 67, 77, 77, 81, 116, 116, 128, 128, 137, 161, 183, 183, 208, 216, 216, 263, 321, 321, 371, 403, 403, 420, 553, 553, 583, 583, 706, 806]}, "dispersion_cm-1": {"(ζ, 0, 0)": {"ζ = 0": [0, 0, 0, 32, 32, 77, 87, 107, 118, 118, 123, 168, 174, 186, 191, 198, 214, 260, 282, 298, 391, 407, 415, 415, 544, 556, 581, 581, 698, 814], "ζ = 1/8*": [-15, 20, 27, 46, 50, 80, 86, 107, 112, 115, 120, 169, 177, 185, 192, 200, 213, 259, 284, 299, 390, 406, 414, 420, 544, 557, 580, 581, 698, 814], "ζ = 3/4*": [55, 59, 65, 69, 76, 83, 98, 109, 119, 124, 128, 170, 179, 187, 201, 207, 225, 263, 312, 317, 362, 406, 415, 427, 554, 558, 571, 586, 696, 808], "ζ = 3/2": [48, 55, 65, 70, 72, 88, 90, 94, 108, 121, 136, 165, 171, 185, 205, 210, 219, 258, 315, 334, 378, 400, 410, 442, 543, 551, 577, 586, 677, 809]}, "(ζ, ζ, 0)": {"ζ = 0": [0, 0, 0, 32, 32, 77, 87, 107, 118, 118, 123, 168, 174, 186, 191, 198, 214, 260, 282, 298, 391, 407, 415, 415, 544, 556, 581, 581, 698, 814], "ζ = 1/24*": [-8, -5, 21, 36, 40, 78, 86, 107, 116, 117, 122, 168, 175, 186, 191, 199, 213, 260, 282, 298, 391, 406, 416, 416, 544, 557, 581, 581, 698, 814], "ζ = 1/3*": [42, 56, 60, 67, 73, 80, 99, 101, 114, 118, 136, 168, 176, 185, 198, 211, 221, 259, 306, 348, 356, 384, 433, 436, 550, 557, 576, 582, 688, 807], "ζ = 1/2": [48, 55, 65, 70, 72, 88, 90, 94, 108, 121, 136, 165, 171, 185, 205, 210, 219, 258, 315, 334, 378, 400, 410, 442, 543, 551, 577, 586, 677, 809]}, "(0, 0, ζ)": {"ζ = 0": [0, 0, 0, 32, 32, 87, 107, 107, 118, 118, 122, 174, 174, 191, 198, 198, 200, 266, 298, 298, 372, 391, 415, 415, 556, 556, 581, 581, 691, 814], "ζ = 1/8*": [-4, -4, 15, 35, 35, 86, 107, 107, 118, 118, 121, 175, 175, 190, 198, 198, 201, 266, 298, 298, 372, 392, 415, 415, 556, 556, 581, 581, 692, 814], "ζ = 3/4*": [37, 37, 67, 67, 73, 83, 108, 114, 114, 119, 119, 178, 181, 181, 207, 207, 207, 266, 307, 307, 370, 407, 410, 410, 554, 554, 582, 582, 697, 812], "ζ = 3/2": [62, 62, 67, 77, 77, 81, 116, 116, 128, 128, 137, 161, 183, 183, 208, 216, 216, 263, 321, 321, 371, 403, 403, 420, 553, 553, 583, 583, 706, 806]}}, "density_of_states": {"bin_width_cm-1": 50, "percent_of_modes": [4, 19, 13, 12, 8, 4, 6, 5, 8, 0, 2, 11, 0, 3, 0, 0, 3], "percent_imaginary": 0.1}, "mean_frequency_cm-1": null, "zero_point_energy_meV_per_atom": null, "vibrational_entropy_J_per_K_mol_atoms": null, "isochoric_heat_capacity_J_per_K_mol_atoms": null}, "ground_state": {"method": "r²SCAN", "program": "our DFT code", "energy_above_hull_meV_per_atom": 0, "magnetic_order": "none"}, "notes_on_the_results": {"notes": ["The force constants are from frozen waves at 4 distinct wavevectors, on a superlattice that is at least 12 Å across. One more wave was calculated, where the interpolation was imaginary.", "For the interpolation, each force constant, apart from the dipoles' part, which is summed by Ewald's method, is shared among its pair's periodic images, with weights that fall as the seventh power of their distance, and the shares are then adjusted to meet Born and Huang's conditions of rotational invariance and zero stress. That leaves the modes at the superlattice's own wavevectors as they were calculated.", "Calculated apart, the lowest mode is 7i cm⁻¹ at q = (0, 1/8, 1/4), where the interpolation gives 7i.", "It isn't settled whether any mode is imaginary. The lowest calculated mode is 7i cm⁻¹ at q = (0, 1/8, 1/4). That mode's stiffness is within the calculation's noise of zero. It has 41% of its kinetic energy on O, 35% on Ba, 14% on W and 10% on Sr, and moves the atoms mostly perpendicular to c. O moves furthest.", "The optical frequencies at Γ are without the shift of the longitudinal modes, which takes none above the highest.", "The sums over the modes don't count as values, since they need every mode to be real, which is in doubt. With every imaginary mode taken as a real one of the same size, the sums over the zone give a mean frequency of 279 cm⁻¹, a zero-point energy of 51.9 meV per atom, and at 298 K an entropy of 28.0 and a heat capacity of 20.7 J/(K·mol of atoms). The lowest gap in the spectrum runs from 140 to 160 cm⁻¹.", "The dispersion's lines are in the reciprocal axes of the conventional cell, and run from Γ up to the wave that doubles the primitive cell. A point with * is interpolated, which is least sure for the lowest branches, and can make a real mode imaginary, or an imaginary one real. At ζ = 0 the longitudinal modes have their shift for that direction. A mode with * that lies below the lowest calculated one may be the interpolation's own error. Here the interpolation may well make the lowest modes too soft."]}, "run_times": {"this_property": ["Our DFT code, r²SCAN single point, 14 runs (10 atoms): from 11 s to 27 s (both of those: 128 k-points) on 4 vCPUs (AMD EPYC), summing to 4.8 min.", "Our DFT code, r²SCAN single point, 53 runs: from 11 s (20 atoms, 64 k-points) to 85 s (80 atoms, 25 k-points) on 16 vCPUs (AMD EPYC), summing to 27 min.", "Our DFT code, r²SCAN DFPT permittivity and Born charges with their ground state (10 atoms, 4×4×4 k-mesh, further k-points of its own for the field's response): 8 s on 16 vCPUs (AMD EPYC).", "phonopy, phonon spectrum and thermal properties from given force constants (10 atoms): 3 s on 4 vCPUs (AMD EPYC).", "phonopy, phonon spectrum and thermal properties from given force constants (10 atoms): 15 s on 1 vCPU (Intel Xeon).", "phonopy, phonon density of states from given force constants (10 atoms): 5 s on 1 vCPU (Intel Xeon).", "phonopy, phonon dispersion from given force constants (10 atoms): 1 s on 1 vCPU (Intel Xeon).", "Together these used 7.5 vCPU-hours."]}}